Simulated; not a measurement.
{"formula": "Cs2Rb3InCl6", "space_group": "C2/m", "property": "Bader charges", "method": {"name": "r²SCAN+rVV10, with Bader's analysis of the density", "program": "our DFT code", "known_error": "In our tests on over 100 crystals, our DFT code's and VASP's mean charges of an element differed by 0.01 e in the median, and by about 0.3 e at most, in perchlorates, where our DFT code's match a calculation with all the electrons."}, "notes": ["A Bader charge is not an oxidation state: in a salt it's usually smaller, and in an alloy it also counts how the atoms share the space.", "Our own script averages the atoms' charges, and gives any maximum of the density on a bond between two like atoms of a non-metal or metalloid to those atoms.", "The remaining notes are on the crystal's structure and ground state.", "The gap of a halide in r²SCAN+rVV10 is typically 25 to 35% too narrow, by our tests."], "structure": {"cell": {"a": 20.498, "b": 4.683, "c": 9.421, "beta": 103.94}, "sites": [["Cs", "4i", 0.3353, 0, 0.1702], ["Rb", "2a", 0, 0, 0], ["Rb", "4i", 0.3325, 0, 0.6643], ["In", "2c", 0, 0, 0.5], ["Cl", "4i", 0.1629, 0, 0.0936], ["Cl", "4i", 0.1635, 0, 0.5692], ["Cl", "4i", 0.495, 0, 0.7416]], "relaxed_in": "r²SCAN+rVV10", "starting_structure": "a calculated one from the Alexandria database"}, "values": {"mean_charges_e": {"Cs": 0.85, "Rb": 0.85, "In": 0.78, "Cl": -0.84}, "mean_basin_volumes_Å3": {"Cs": 38.7, "Rb": 29.0, "In": 34.3, "Cl": 38.7}}, "ground_state": {"method": "r²SCAN+rVV10", "program": "our DFT code", "energy_above_hull_meV_per_atom": 58, "magnetic_order": "none"}, "run_times": {"this_property": ["Our DFT code, r²SCAN+rVV10 single point with Bader charges (12 atoms, 96 k-points): 19 s on 16 vCPUs (Intel Xeon)."]}}